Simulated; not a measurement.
{"formula": "PaPdSi", "space_group": "P3m1", "property": "plasma frequency and Fermi velocity", "method": {"name": "r²SCAN", "program": "The DFT code and BoltzTraP2 26.3.1", "known_error": "In our tests on 28 metals, its plasma frequencies missed the measured ones by 13% in the median and were mostly too high, most of all in the magnets Fe and FeSn, at 1.7 and 2.6 times the measured."}, "notes": ["BoltzTraP2 interpolated the bands from 398 irreducible k-points. The sums over the Fermi surface are at 300 K, without spin–orbit coupling. The plasma frequency is Drude's, unscreened. All electrons are taken to have one mean free path λ, which isn't calculated. Correlations that make electrons heavier are left out.", "In reality an actinide's 5f bands are much changed by spin–orbit coupling and by correlation, which are left out, so these figures are only a rough guide wherever those bands reach the Fermi level.", "The remaining notes are on the crystal's structure and ground state.", "Few compounds of Pa have been made, so a missing competing phase is likelier than usual.", "DFT can miss strong correlation in the 5f bands of protactinium, so the real states at the Fermi level may be quite different."], "values": {"plasma_frequency_eV": 2.7, "rms_fermi_velocity_1e5_m_per_s": 2.36, "resistivity_times_mean_free_path_1e-16_ohm_m2": 17.8, "lowest_plasma_frequency_eV": 2.0, "highest_plasma_frequency_eV": 3.71, "resistivity_times_mean_free_path_along_best_axis_1e-16_ohm_m2": 9.93, "resistivity_times_mean_free_path_along_worst_axis_1e-16_ohm_m2": 29.5}, "structure": {"cell": {"a": 4.218, "c": 3.779}, "sites": [["Pa", "1a", 0, 0, 0], ["Pd", "1b", "1/3", "2/3", 0.4743], ["Si", "1c", "2/3", "1/3", 0.5205]], "relaxed_in": "r²SCAN", "starting_structure": "a calculated one from the Open Quantum Materials Database"}, "ground_state": {"method": "r²SCAN", "program": "dft", "energy_above_hull_meV_per_atom": 0, "magnetic_order": "none"}, "notes_on_the_results": {"notes": ["The plasma frequency is 2.00 eV in the ab plane and 3.71 along c, with a root mean square of 2.70. On their own k-mesh, these sums have 0.97 states per eV and atom at the Fermi level.", "The resistivity times λ is 29.5 × 10⁻¹⁶ Ω m² in the ab plane and 9.93 along c, with a harmonic mean of 17.8."]}, "run_times": {"this_property": ["r²SCAN single point with band energies, 3 runs (3 atoms, 900 k-points): from 12 s (bands at 162 k-points) to 24 s (bands at 320 k-points) on 4 vCPUs (Intel Xeon), summing to 53 s.", "BoltzTraP2, band interpolation and Boltzmann transport, 2 runs (3 atoms, 5 bands): 6 s (398 irreducible k-points) and 7 s (162 irreducible k-points) on 4 vCPUs (Intel Xeon).", "Together these used 4.4 vCPU-minutes."]}}